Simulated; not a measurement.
{"formula": "GaAl7O12", "space_group": "R-3", "property": "point defect", "of": {"defect": "Mg on Ga's site"}, "method": {"name": "r²SCAN supercell at one k-point, searched from several starting structures in PBEsol, relaxed in VASP, given its energies by single points in our DFT code, corrected for its size, and set against HSE06's band edges, with VASP's changes of energy in a larger supercell of 160 atoms", "program": "VASP 6.6.1 for the supercells' structures, with our DFT code for their energies, our DFT code for the band edges and the permittivity, and pydefect 0.10.1 for the correction", "known_error": "Twenty-four acceptors' levels were 0.26 eV from measured ones on average, and mostly too deep, and localised holes were up to 0.8 eV too deep; formation energies were 0.5 eV off for Schottky and Frenkel pairs, nearly all in halides, and a like calculation of neutral oxygen vacancies was 0.8 eV off; those tests had no larger supercell, with which 21 acceptors' error fell from 0.22 to 0.16 eV. All those tests but the oxygen vacancies' had VASP's energies for the supercells, and not our DFT code's. The cells weren't relaxed again in our DFT code, which would usually change the energies only slightly. A capture's relaxation and emission peak are more sensitive to that."}, "notes": ["Charges from +1 to −1 were calculated, in a supercell of 80 atoms whose images lie 9.6 Å apart. There, at one mean-value k-point, away from Γ, VASP relaxed 14 defect structures with PBEsol, and then, with r²SCAN, the best at each charge that the defect held. A relaxation stops, often at its first step in the second functional, once it is predicted to gain under 4 meV more in the first or 8 meV in the second, and that gain is counted. One that runs out of steps may have up to 50 meV left. The size correction (after Kumagai and Oba) uses a static permittivity of 9.6 to 12.0 by axis.", "The remaining notes are on the crystal's structure and ground state.", "The gap in r²SCAN is typically 20 to 30% too narrow, by our tests."], "caution": "Some of these results are doubtful; see the notes after them.", "structure": {"cell": {"a": 9.575, "c": 13.056}, "sites": [["Ga", "6c", 0, 0, 0.1435], ["Al", "6c", 0, 0, 0.3511], ["Al", "18f", 0.0017, 0.5011, 0.1475], ["Al", "18f", 0.0024, 0.5004, 0.3514], ["O", "18f", 0.0005, 0.347, 0.7513], ["O", "18f", 0.0025, 0.1565, 0.2523], ["O", "18f", 0.0138, 0.179, 0.5833], ["O", "18f", 0.0139, 0.8276, 0.0815]], "relaxed_in": "r²SCAN", "starting_structure": "an ordered model of a disordered alloy, made by putting other elements into a structure from the Materials Project or the Crystallography Open Database and relaxing it with the learned potential PET-OMat"}, "values": {"host_band_gap_eV": 7.4, "stable_charges": [0, -1], "further_charges_may_be_stable": true, "transition_levels": [{"charges": "0/-1", "above_valence_band_eV": 1.53, "below_conduction_band_eV": 5.87, "kind": "hole localised at the defect"}], "formation_energy_with_fermi_level_at_valence_band_top_eV": {"+1": null, "0": 2.08, "-1": 3.61}, "formation_energy_with_fermi_level_in_mid_gap_eV": -0.09, "growth_for_these_energies": {"favours_the_defect": "most", "chemical_potentials_from_elements_at_0_K_eV": {"Mg": -5.29, "Ga": -3.57}, "in_equilibrium_with": ["the phases into which the crystal would decompose, in its place", "O₂ gas at 1000 K and 1 bar", "solid Al₂O₃ from the Materials Project", "solid MgGaAlO₄ from OQMD"]}, "unpaired_electrons": {"0": 1, "-1": 0}, "capture_of_a_carrier": {"charge_before": 0, "captures": "electron", "zero_phonon_line_eV": 5.87, "relaxation_energy_eV": 1.37, "mean_phonon_energy_meV": 75, "huang_rhys_factor": 18.2, "classical_barrier_to_nonradiative_capture_eV": 3.7, "emission_peak_if_radiative_eV": 4.5, "emission_width_at_300_K_eV": 0.8}}, "ground_state": {"method": "r²SCAN", "program": "our DFT code", "energy_above_hull_meV_per_atom": 8, "magnetic_order": "none"}, "notes_on_the_results": {"notes": ["Aligned by the mean electrostatic potential, HSE06's valence-band top lies 0.88 eV below r²SCAN's, and its conduction-band bottom 0.15 eV above r²SCAN's, whose gap is 6.37 eV with the supercell's settings. Unless it is said below, a deep level stays put while those edges move, so its depth changes by that edge's shift.", "The formation energies and levels are from single points in our DFT code with r²SCAN, at the same k-point, on the structures that VASP relaxed: the perfect cell's and the defect's at charges of +1, 0 and −1, and also as the trapped hole distorts it. The elements' energies are our DFT code's too, as the chemical potentials are. The structures, the spins, the orbitals that decide which states count, the changes in the larger supercell and the relaxation that follows a capture are VASP's. So are r²SCAN's own gap and band edges above, and the energy by which the perfect crystal traps a carrier, which therefore compares only roughly with the energies here.", "With r²SCAN, VASP also relaxed the states that are stable or nearly so in a larger supercell, of 160 atoms whose images lie 11.9 Å apart, and corrected them likewise. That changed their energies by +0.01 eV at 0 with the hole trapped and −0.02 eV at −1. The results include those changes, while the structures, the relaxation that follows a capture and any other state's energy are the first cell's. Counting from the valence-band top, the first cell alone gave (0/−1) at 1.55 eV.", "At the level (0/−1) the hole is localised on a single O (one with 3 Al and 1 Mg neighbours). Its energy is taken from the orbital that it empties, in the distorted cell with that orbital filled, since r²SCAN would spread it out, and moves with the valence-band top from r²SCAN to HSE06. It isn't known whether the defect can turn positive, since no starting structure put a second hole into the first one's distortion.", "At a charge of −1, it has 6 O at 1.94 to 2.10 Å, where Ga had 6 O at 1.90 to 2.06 Å. At a charge of 0 the defect has the localised hole. 74% of its orbital is on one O, with 8% on another O nearby. The first O's 3 bonds to Al, of 1.82 to 1.94 Å, lengthen by between 0.06 and 0.12 Å, and its bond to Mg, of 2.09 Å, lengthens by 0.21 Å.", "At a charge of +1 it or the atoms near it can rearrange, but the best such structure that was found didn't come out stable: it has 6 O at 1.87 to 2.20 Å, where Ga had 6 O at 1.90 to 2.06 Å, and one O atom has moved 0.8 Å off its site.", "These energies put the crystal 8 meV per atom above its competing phases of other formulas, which is within the functional's error, so it is taken as level with them, which narrows the chemical potentials' range or fixes them.", "At a charge of 0 the defect can capture an electron from the conduction-band bottom, which frees 5.87 eV. The atoms then move, by 1.5 amu^½ Å in mass-weighted distance, and give 1.37 eV to phonons, so the emission peaks at 4.50 eV. Of that relaxation, 0.44 eV is the correction for the cell's size, mostly for the ions' polarisation beyond it. The motion and its forces are only those within the cell. By the forces that set off that motion, the phonons' mean energy is 75 meV, and so the Huang–Rhys factor is 18. That makes the band 0.76 eV wide at half its height in the cold, and 0.80 eV at 300 K. The two states' parabolas cross 3.7 eV up, which is the classical barrier to capture without light. Any error in HSE06's gap passes into these energies. Stiff modes rule the phonons' mean energy, so the Huang–Rhys factor is a lower bound. The electron is taken from its band's edge, though by this method it first traps itself in this crystal, by 0.56 eV, which would lower the zero-phonon line by as much. In our tests in GaN, this method's emission peaks were 0.15 to 0.9 eV too low.", "By this method a hole also traps itself in the perfect crystal, by 0.85 eV, so no more than the rest of its depth binds it to the defect.", "O₂ is taken as no richer than at 1000 K and 1 bar, and all else is at 0 K. With the Fermi level less than 3.79 eV below the conduction-band bottom its energy is below zero, so it would form until it had pushed the Fermi level back.", "Only the nearest neighbours are listed, so longer bonds may be left out. HSE06 often makes so wide a gap too narrow, by a few tenths of an eV or, in the widest, by over 2 eV, so levels may lie further from one edge or both than is given, and one just inside the true gap may be missed. The edges' error also passes into the formation energies of charged states, and of those with a shallow or localised carrier.", "With two or more holes, this defect may have a lower structure than the search found, since two O atoms can then bond, and not every pair was tried. So the values that this is likeliest to change aren't given, and the others are for the structures that were found."]}, "run_times": {"this_property": ["Our DFT code, r²SCAN single point, 6 runs: from 15 s (80 atoms, 1 k-point, charged cell) to 29 s (80 atoms, 1 k-point, spin-polarised) on 4 vCPUs, summing to 2.0 min.", "Our DFT code, HSE06 single point with band energies (40 atoms, 3×3×3 k-mesh, bands at 4 k-points): 71 s on 16 vCPUs (AMD EPYC 9R45).", "Our DFT code, r²SCAN single point with band energies, 2 runs (40 atoms, 54 k-points): 31 s (bands at 4 k-points) and 54 s (bands at 12 k-points) on 4 vCPUs.", "Our DFT code, r²SCAN DFPT Γ-point phonons, permittivity and Born charges with their ground state (40 atoms, 32 k-points, further k-points of its own for the field's response): 69 s on 16 vCPUs (AMD EPYC).", "pydefect, finite-size charge corrections, 22 runs: 2 to 3 s each on 4 vCPUs, summing to 47 s.", "Its runs, timed or not, include those on the perfect crystal, and any on an element, but not those behind its hull of competing phases."]}}